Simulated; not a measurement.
{"formula": "KHf2Te4", "space_group": "C2/m", "property": "electric field gradients and quadrupole couplings", "method": {"name": "r²SCAN+rVV10", "program": "dft", "known_error": "In our tests on 74 crystals, 83 quadrupole couplings of various elements lay typically 10% from the measured ones, and within 25% four times in five, though small ones can be far off."}, "notes": ["The gradients are for atoms at rest. Vzz is the tensor's principal value of largest size. A coupling is the size of eQVzz/h, for the isotope's tabulated quadrupole moment Q (Stone, IAEA, INDC(NDS)-0833, 2021). A site's number counts its element's sites in the structure's order.", "Spin–orbit coupling is left out, which can move the gradients at and beside Hf and Te. In our tests it moved some heavy elements' by next to nothing, and Bi's in Bi₂Se₃ by over half."], "caution": "Some of these results are doubtful; see the notes after them.", "values": {"sites": {"K": {"Vzz_1e21_V_per_m2": -1.76, "asymmetry": 0.3, "Vzz_axis": "at 40° to its shortest bond (to Te)", "isotope": "39K", "quadrupole_coupling_size_MHz": 2.57, "highest_NQR_line_MHz": 1.3}, "Hf": {"Vzz_1e21_V_per_m2": -10.0, "asymmetry": 0.08, "isotope": "177Hf", "quadrupole_coupling_size_MHz": 815, "highest_NQR_line_MHz": 174}, "Te1": {"Vzz_1e21_V_per_m2": -1.74, "asymmetry": 0.4}, "Te2": {"Vzz_1e21_V_per_m2": -2.52, "asymmetry": 0.23}}}, "structure": {"cell": {"a": 18.355, "b": 4.039, "c": 6.909, "beta": 110.85}, "sites": [["K", "2a", 0, 0, 0], ["Hf", "4i", 0.2501, 0, 0.259], ["Te", "4i", 0.1468, 0, 0.4903], ["Te", "4i", 0.3489, 0, 0.0119]], "relaxed_in": "r²SCAN+rVV10", "starting_structure": "a guess, made by putting other elements into another crystal's structure, and relaxing or resizing it with learned potentials"}, "ground_state": {"method": "r²SCAN+rVV10", "program": "dft", "energy_above_hull_meV_per_atom": 0, "magnetic_order": "none"}, "notes_on_the_results": {"notes": ["At Hf, Te1 and Te2, a coarser mesh of k-points may change the gradient by up to a quarter, or by 0.04 × 10²¹ V/m² where it is small."]}, "run_times": {"this_property": ["r²SCAN+rVV10 single point with electric field gradients, 2 runs (7 atoms): 25 s (800 k-points) and 41 s (1,600 k-points) on 16 vCPUs (Intel Xeon)."]}}